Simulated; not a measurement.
{"formula": "MnS", "space_group": "F-43m", "property": "relaxed structure and ground state", "method": {"name": "vdW-DF-cx", "program": "VASP 6.6.1", "in_general": "The crystal is relaxed with density functional theory in VASP, a plane-wave PAW code, using vdW-DF-cx, a nonlocal van der Waals functional, with spin. DFT starts from a learned potential's guess (PET-MAD or PET-OMat) where that lies near the starting structure, and from the starting structure too where the guess goes far. A few collinear magnetic orders are tried wherever a moment survives, and the relaxation keeps the starting symmetry unless such an order lowers it. All this is at 0 K, for perfectly ordered crystals, without zero-point energy, spin–orbit coupling or a Hubbard U. VASP gives the energies, forces and stresses, and our own optimiser moves the atoms and the cell, with the stress corrected for the finite cutoff.", "caveats": ["This functional's exchange is a GGA's, which makes a magnetic insulator's gap far too narrow, or closes it. In our test rev-vdW-DF2 gave NiCl₂ 1.0 eV, where HSE06 gave 4.2."]}, "notes": ["This functional's exchange is a GGA's, which makes a magnetic insulator's gap far too narrow, or closes it. In our test rev-vdW-DF2 gave NiCl₂ 1.0 eV, where HSE06 gave 4.2."], "structure": {"cell": {"a": 5.408}, "sites": [["Mn", "4a", 0, 0, 0], ["S", "4c", 0.25, 0.25, 0.25]], "relaxed_in": "vdW-DF-cx", "starting_structure": "a measured one from the Crystallography Open Database", "before_relaxation": {"space_group": "F-43m", "cell": {"a": 5.6}, "sites": [["Mn", "4a", 0, 0, 0], ["S", "4c", 0.25, 0.25, 0.25]]}}, "values": {"volume_Å3_per_atom": 19.77, "density_g_per_cm3": 3.65, "formation_energy_eV_per_atom": -0.609, "band_gap_eV": 0.94, "least_direct_gap_eV": 1.2, "magnetic_order": "antiferromagnetic", "net_spin_moment_μB_per_formula_unit": 0.0, "largest_atomic_spin_moment_μB": 3.75}, "measured": ["Measured at an unlisted temperature: a = 5.600 Å (Wyckoff, Crystal Structures, volume 1, 1963; COD 9008854). The relaxed volume is 9.9% smaller."], "notes_on_the_results": {"notes": ["Relaxed MnS: space group F-43m, 2 atoms in the primitive cell, 19.77 Å³ per atom, 3.65 g/cm³", "Neighbours: Mn has 4 S at 2.34 Å [MnS₄ tetrahedron]. S has 4 Mn at 2.34 Å. The shortest Mn–Mn distance is 3.82 Å.", "Formation energy: −0.609 eV per atom, from antiferromagnetic fcc Mn (space group Fm-3m, not its usual form) and orthorhombic S₈ (space group Fddd).", "Magnetism: antiferromagnetic, with no net moment. Spins are opposed in 2/3 of the Mn–Mn pairs at 3.82 Å and in 1/3 at 5.41 Å. The moments within atomic spheres, whose radii are about 0.4 of each atom's shortest bond and so grow with it, are Mn ±3.75 μB.", "This is the lowest state found from five collinear starts. On the structure relaxed from parallel spins, rougher runs with fewer k-points give the states these energies in meV per Mn, by the share of Mn–Mn pairs that are opposed: this order (2/3 at 3.95 Å and 1/3 at 5.58 Å), −298; 2/3 at 3.95 Å and none at 5.58 Å, −292; 7/12 at 3.95 Å and half at 5.58 Å, −266; half at 3.95 Å and all at 5.58 Å, −228; parallel, 0. With each relaxed and with the full k-points, this state lies 357 meV per Mn below parallel spins. In the list, the state at 0 is a metal.", "This order strains the crystal by up to 1.3%, which is averaged out in the structure above.", "Band gap (vdW-DF-cx): 0.94 eV, indirect. The least direct gap is 1.20 eV. That is in the zone of the magnetic cell, which is 4 times as large as the crystal's primitive cell and folds its bands."]}, "run_times": {"this_calculation": ["VASP, vdW-DF-cx single point, 10 runs (spin-polarised): from 11 s (2 atoms, 5×5×5 k-mesh, light settings) to 2.4 min (8 atoms, 256 k-points, light settings) on 16 vCPUs (AMD EPYC), summing to 11 min.", "The learned potential PET-OMat, finite-difference Hessian to precondition DFT's relaxation, 7 runs: from 9 s (2 atoms) to 10 s (4 atoms) on 4 vCPUs (AMD EPYC), summing to 65 s.", "VASP, vdW-DF-cx relaxation, 7 runs (spin-polarised): from 48 s (2 atoms, 1,024 k-points, 2 steps) to 5.5 min (8 atoms, 32 k-points, 4 steps) on 16 vCPUs, summing to 15 min.", "VASP, vdW-DF-cx single point with band energies (8 atoms, 128 k-points, bands at 121 k-points, spin-polarised): 3.7 min on 16 vCPUs (Intel Xeon).", "Together these used 8.0 vCPU-hours."]}}